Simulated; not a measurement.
{"formula": "Na2PdP", "space_group": "Cmcm", "property": "plasma frequency and Fermi velocity", "method": {"name": "r²SCAN", "program": "The DFT code and BoltzTraP2 26.3.1", "known_error": "In our tests on 28 metals, its plasma frequencies missed the measured ones by 13% in the median and were mostly too high, most of all in the magnets Fe and FeSn, at 1.7 and 2.6 times the measured."}, "notes": ["BoltzTraP2 interpolated the bands from 1437 irreducible k-points. The sums over the Fermi surface are at 300 K, without spin–orbit coupling. The plasma frequency is Drude's, unscreened. All electrons are taken to have one mean free path λ, which isn't calculated. Correlations that make electrons heavier are left out.", "These are the figures of the magnetic order that is given, and can change much with that order."], "caution": "The crystal's structure or ground state is in some doubt; see the notes after the results.", "structure": {"cell": {"a": 8.623, "b": 6.854, "c": 5.48}, "sites": [["Na", "8g", 0.1759, 0.3521, 0.25], ["Pd", "4a", 0, 0, 0], ["P", "4c", 0, 0.727, 0.25]], "relaxed_in": "r²SCAN", "starting_structure": "a calculated one from the Open Quantum Materials Database"}, "values": {"plasma_frequency_eV": 2.67, "rms_fermi_velocity_1e5_m_per_s": 3.24, "resistivity_times_mean_free_path_1e-16_ohm_m2": 25.6, "lowest_plasma_frequency_eV": 1.19, "highest_plasma_frequency_eV": 3.64, "resistivity_times_mean_free_path_along_best_axis_1e-16_ohm_m2": 15.7, "resistivity_times_mean_free_path_along_worst_axis_1e-16_ohm_m2": 99.3, "spin_polarisation_of_current_percent": -28}, "ground_state": {"method": "r²SCAN", "program": "dft", "energy_above_hull_meV_per_atom": 31, "magnetic_order": "ferromagnetic", "kind_of_order_is_decided_in_this_method": false}, "notes_on_the_results": {"notes": ["The plasma frequency is 3.64 eV along c, 2.58 along b and 1.19 along a, with a root mean square of 2.67.", "The resistivity times λ is 15.7 × 10⁻¹⁶ Ω m² along c, 23.0 along b and 99.3 along a, with a harmonic mean of 25.6.", "The mean plasma frequency is 1.60 eV for the majority spin and 2.13 eV for the minority spin, which add in squares. In these sums the two spins have 0.21 and 0.32 states per eV and atom, with root-mean-square velocities of 3.09 and 3.34 × 10⁵ m/s. With one relaxation time, the current's spin polarisation is 28%, in favour of the minority spin.", "The remaining notes are on the crystal's structure and ground state.", "The magnetic order is undecided, since the lowest states are too close to rank with confidence. DFT often gives a metal weak moments that the real one lacks, so this one's may not be real."]}, "run_times": {"this_property": ["r²SCAN single point with band energies, 8 runs (8 atoms, 576 k-points, spin-polarised): from 11 s (bands at 92 k-points) to 33 s (bands at 320 k-points) on 16 vCPUs, summing to 2.7 min.", "BoltzTraP2, band interpolation and Boltzmann transport, 4 runs (8 atoms, 7 bands): from 3 s (92 irreducible k-points) to 14 s (1,437 irreducible k-points) on 4 vCPUs (AMD EPYC), summing to 25 s.", "Together these used 45 vCPU-minutes."]}}